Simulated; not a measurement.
{"formula": "Cs3OsN3", "space_group": "P6_3/m", "property": "electric field gradients and quadrupole couplings", "method": {"name": "r²SCAN+rVV10", "program": "dft", "known_error": "These runs use's own PAW data, which differ from the ground state's."}, "notes": ["The gradients are for atoms at rest. Vzz is the tensor's principal value of largest size. A coupling is the size of eQVzz/h, for the isotope's tabulated quadrupole moment Q (Stone, IAEA, INDC(NDS)-0833, 2021).", "Spin–orbit coupling is left out, which can move the gradients at and beside Os. In our tests it moved some heavy elements' by next to nothing, and Bi's in Bi₂Se₃ by over half.", "We haven't compared a gradient at Os with measurement, so the known error doesn't cover it.", "The remaining notes are on the crystal's structure and ground state.", "The gap in r²SCAN+rVV10 is typically 20 to 30% too narrow, by our tests."], "structure": {"cell": {"a": 8.728, "c": 6.183}, "sites": [["Cs", "6h", 0.37, 0.1089, 0.25], ["Os", "2c", "1/3", "2/3", 0.25], ["N", "6h", 0.1461, 0.6924, 0.25]], "relaxed_in": "r²SCAN+rVV10", "starting_structure": "a calculated one, made by putting other elements into a structure from the Materials Project or the Crystallography Open Database and relaxing it with the learned potential PET-OMat"}, "values": {"sites": {"Cs": {"Vzz_1e21_V_per_m2": 13.1, "asymmetry": 0.48, "isotope": "133Cs", "quadrupole_coupling_size_MHz": 1.08, "highest_NQR_line_MHz": 0.227}, "Os": {"Vzz_1e21_V_per_m2": 63.7, "asymmetry": 0.0, "Vzz_axis": "along c", "isotope": "189Os", "quadrupole_coupling_size_MHz": 1325, "highest_NQR_line_MHz": 663}, "N": {"Vzz_1e21_V_per_m2": 8.73, "asymmetry": 0.01, "isotope": "14N", "quadrupole_coupling_size_MHz": 4.31, "highest_NQR_line_MHz": 3.24}}}, "ground_state": {"method": "r²SCAN+rVV10", "program": "dft", "energy_above_hull_meV_per_atom": 0, "magnetic_order": "none"}, "notes_on_the_results": {"notes": ["By Löwdin's projections in the DFT code, Os's d orbitals hold 6.08 electrons, and dxy + dx²−y² − (dxz + dyz)/2 − dz² is −0.47, with z along the axis of Vzz. These counts move charge from anions to cations, so they compare only between sites with like neighbours, and to about 0.03 electron. A positive imbalance makes Vzz more positive, but uneven p orbitals, which aren't counted, often outweigh it."]}, "run_times": {"this_property": ["r²SCAN+rVV10 single point with electric field gradients (14 atoms, 150 k-points): 29 s on 4 vCPUs (Intel Xeon).", "r²SCAN+rVV10 single point (14 atoms, 150 k-points): 15 s on 16 vCPUs (Intel Xeon).", "Together these used 5.9 vCPU-minutes."]}}